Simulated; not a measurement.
{"formula": "FrK2Ag3P2", "space_group": "R-3m", "property": "refractive index and optical absorption", "method": {"name": "r²SCAN+rVV10 by independent particles, moved to HSE06's gap, without excitons, local fields, phonons or spin–orbit coupling", "program": "dft", "known_error": "In our tests on 54 crystals with direct gaps over 1.2 eV, it missed the refractive index measured below the gap by 3% on average, while Abbe numbers were about a quarter too high, and absorption near the edge was often only half the measured."}, "notes": ["The onsets share the error of HSE06's gap. In our tests on 80 compounds of Cu or Ag, HSE06 missed the measured gap by 0.35 eV on average, and was usually too narrow.", "Coordinates of k are in the reciprocal axes of the conventional cell.", "The remaining notes are on the crystal's structure and ground state.", "Nearly all the compounds of Fr from which the hull is built are copies of like elements' compounds, so a missing competing phase is likelier than usual.", "The gap in r²SCAN+rVV10 is typically 20 to 30% too narrow, by our tests."], "caution": "Some of these results are doubtful; see the notes after them.", "structure": {"cell": {"a": 5.983, "c": 21.162}, "sites": [["Fr", "3a", 0, 0, 0], ["K", "6c", 0, 0, 0.4076], ["Ag", "9d", 0.5, 0, 0.5], ["P", "6c", 0, 0, 0.2489]], "relaxed_in": "r²SCAN+rVV10", "starting_structure": "a guess, made by putting other elements into another crystal's structure, with its cell estimated from like compounds, by learned potentials and a fit to DFT's volumes"}, "values": {"refractive_index_at_long_wavelengths": 2.73, "electronic_permittivity": 7.44, "refractive_index_at_589_nm": 3.38, "refractive_index_at_589_nm_by_polarisation": {"across c": 3.52, "along c": 3.08}, "birefringence_at_long_wavelengths": 0.125, "birefringence_at_589_nm": 0.439, "abbe_number": null, "onset_of_direct_absorption_at_1_per_μm_eV": 1.62, "onset_above_band_gap_eV": 0.04, "onset_of_direct_absorption_at_10_per_μm_eV": 2.26, "direct_absorption_at_589_nm_per_μm": 5.9, "efficiency_of_an_ideal_solar_cell_0.5_μm_thick_by_direct_absorption_percent": 28.8}, "ground_state": {"method": "r²SCAN+rVV10", "program": "dft", "energy_above_hull_meV_per_atom": 0, "magnetic_order": "none"}, "notes_on_the_results": {"notes": ["Every transition is moved up by 0.37 eV, which makes the least direct gap 1.59 eV, as in HSE06. That is also its band gap.", "The transition across r²SCAN+rVV10's least direct gap, at the zone-boundary point k = (0, 0, 1.5), is allowed: its Kane energy 2|p|²/m is 3.13 eV, as a mean over polarisations (4.7 across c and 0.00 along c). That is summed over the 2 transitions within about 0.03 eV of the lowest.", "Some polarisation reaches 1 per μm at 1.61 eV, and at 2.29 eV all of them do, a spread of 0.68 eV. By axis, it is first reached at 1.61 eV across c and 2.29 eV along c.", "Up to 9 eV, the mean ε₂, smoothed by 0.1 eV, has peaks of 10 at 3.1 eV, 11 at 4.3 eV and 2.9 at 7.0 eV.", "Light of 589 nm lies above the direct gap, so the index there is the real part of a complex one, which we haven't tested and which can change fast with the wavelength. The mean index rises by 0.1529 from 656 to 486 nm, for an Abbe number of 15.6, which doesn't count, since the crystal absorbs at or near those wavelengths.", "Sunlight (AM1.5G) offers 25.9 mA/cm² above the band gap of 1.59 eV, of which a film 500 nm thick on a mirror, with no reflection at its front, absorbs 24.3. With only the radiative loss of a perfect absorber with that gap, a film's efficiency would be 28.8%.", "Spin–orbit coupling, which is left out, narrows the least direct gap by 0.06 eV, and may move the onsets by as much."]}, "run_times": {"this_property": ["HSE06 single point with band energies (8 atoms, 108 k-points, bands at 3 k-points): 21 s on 32 vCPUs (Intel Xeon).", "r²SCAN+rVV10 single point with independent-particle optics, 2 runs (8 atoms, 108 k-points): 20 s (1 k-point for the optics, 13 empty bands) and 5.7 min (40 empty bands, k·p interpolation between the k-points) on 4 vCPUs (AMD EPYC).", "Together these used 35 vCPU-minutes."]}}